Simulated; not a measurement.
{"material": "amorphous Ge₃₇Te₃₈Se₂₅", "family": "selector and phase-change alloys", "design": {"base": "Ge", "second": "Se", "second_percent": 25, "third": "Te", "third_percent": 38, "fourth": null, "fourth_percent": 0}, "nominal_atomic_percent": {"Ge": 37.0, "Se": 25.0, "Te": 38.0}, "method": "One cell of this glass, which learned potentials quenched from the melt and DFT then relaxed. One cell's values scatter about the glass's. The melts were cooled under a load, which was chosen to bring six trial glasses near their measured densities. So fast a quench leaves more disorder than a real glass has, and the composition may really crystallise or unmix. The cells were relaxed in r²SCAN+rVV10 at one k-point, without spin, first by VASP and then more tightly by our DFT code, which moved this cell's atoms by up to 1.04 Å. The density, the neighbours, the spectrum and HSE06's levels are our DFT code's, of the cells as it left them. The moduli, the formation energy and any dielectric constant are VASP's, of the cells as VASP had left them. A cell counts as relaxed if no force is over 0.15 eV/Å. A learned potential proposes how the ions follow a strain or a field, and directions in which it slides are pinned. That can leave one cell's modulus a fifth too high. The moduli are Voigt's averages, an upper bound. Neighbours are counted within 0.4 Å of the sum of their covalent radii but not across four-membered rings, and their means are over the atoms. The mean bond length averages each kind of bond's median. The formation energy is from the elements' crystals and molecules, whose runs had their own cutoff and k-meshes, with no correction. The electrons' responses are plain r²SCAN's. The spectrum is our DFT code's, of independent electrons on a 2×2×2 mesh, with the empty bands raised by HSE06's shift. Tauc's line is fitted where α is 100,000 to 400,000 per cm. The index is at 1550 nm, from that spectrum alone. The index leaves out the defects' absorption, below the Tauc gap or under 0.25 eV in r²SCAN. From that cut up to the foot of the range of Tauc's fit, or to 0.2 eV above the cut if that is higher, ε₂ is capped by a curve of Tauc's form, (1 − cut/E)², which is scaled to meet the spectrum there, so that ε₂ falls to zero with no step. That shape is a choice. The cut, and the share of ε₂ that the cap keeps, are the whole glass's. A nearly gapless cell's index can be a fifth from the others'.", "check_against_measurements": {"summary": "Against measurements on chalcogenide films and glasses, this method's mean error, and its root-mean-square error in a change, were: density 3% low and 4% (32 cases, and 1 with no value); Young's modulus 14% low and 20% (32 cases); index 7% high and 11% (18 cases); dielectric constant κ 4% high and 24% (8 cases, and 2 with no value); Tauc gap 22% low and 29% (27 cases). Over amorphous materials of all sorts, they were 1% high and 2% for 50 bond lengths, and 1% high and 13% for 53 coordination numbers. Between like materials the Tauc gap did no better than predicting no change. There were too few cases to judge dielectric constant κ. No formation energy or thermal conductivity was compared. The check didn't have the cap on the spectrum, or our DFT code's relaxation, spectra and levels, so the errors with those are untested.", "properties": {"density": {"bar": "met", "least_change_taken_as_resolved": "10%"}, "Young's modulus": {"bar": "missed, with an error in a change of 20%, against a bar of 13% and 44% for predicting no change", "least_change_taken_as_resolved": "22%"}, "refractive index": {"bar": "missed, with an error in a change of 11%, against a bar of 3.5% and 22% for predicting no change", "least_change_taken_as_resolved": "13%"}, "mean bond length": {"bar": "missed, with an error in a change of 2.7% among films, against a bar of 2% and 22% for predicting no change", "least_change_taken_as_resolved": "4%"}, "mean coordination number": {"bar": "missed, with an error in a change of 13% (15% among films), against a bar of 10% and 69% for predicting no change", "least_change_taken_as_resolved": "17%"}}, "failed": {"Tauc gap, between like materials": "an error in a change of 29%, against a bar of 9% and 24% for predicting no change"}}, "atoms_in_the_cell": {"Ge": 37, "Se": 25, "Te": 38}, "density_g_per_cm3": 5.034, "youngs_modulus_gpa": null, "mean_coordination": 2.78, "mean_bond_length_angstrom": 2.543, "formation_energy_ev_per_atom": -0.034, "refractive_index": 3.675, "tauc_gap_ev": 0.691, "bulk_modulus_gpa": null, "shear_modulus_gpa": null, "hse06_gap_between_levels_at_gamma_ev": 0.657, "failures": ["It gave no response to a field. As VASP had left it, its gap in r²SCAN is under 0.25 eV, which is too narrow for a finite field."], "structure_from_the_learned_potential": {"cubic_cell_side_angstrom": 14.62, "positions_angstrom": {"Ge": [[3.231, 12.896, 11.697], [12.115, 6.239, 4.301], [7.274, 2.915, 1.639], [8.881, 5.731, 3.457], [3.428, 4.265, 12.128], [3.928, 14.205, 8.633], [10.999, 13.164, 13.53], [12.926, 7.04, 11.678], [11.869, 14.41, 6.795], [3.635, 2.391, 0.971], [6.227, 9.65, 6.32], [1.195, 3.137, 9.628], [14.287, 3.108, 14.606], [11.592, 0.776, 10.34], [13.689, 2.599, 4.885], [1.103, 0.857, 2.382], [14.231, 6.416, 8.364], [7.857, 8.736, 9.178], [10.912, 13.176, 8.851], [0.558, 13.28, 9.503], [10.087, 5.147, 10.649], [14.058, 0.243, 7.866], [2.493, 11.584, 0.308], [8.226, 14.592, 3.57], [3.403, 1.976, 9.286], [10.4, 8.704, 1.948], [10.656, 9.149, 12.925], [3.556, 8.699, 5.364], [7.807, 2.023, 10.953], [5.648, 10.562, 13.073], [7.375, 0.069, 7.516], [9.636, 9.217, 7.387], [8.282, 11.951, 0.908], [10.562, 6.898, 6.291], [6.643, 6.284, 11.139], [0.78, 12.969, 2.528], [12.765, 6.661, 0.459]], "Se": [[1.396, 4.824, 7.989], [9.976, 2.535, 9.723], [0.258, 7.428, 10.431], [10.918, 7.905, 10.76], [4.518, 2.252, 11.417], [13.554, 2.176, 9.236], [1.06, 3.962, 11.869], [1.555, 14.553, 11.275], [2.967, 12.027, 2.586], [5.609, 7.477, 5.542], [8.359, 10.554, 5.875], [8.898, 14.012, 5.796], [13.595, 1.941, 2.48], [10.985, 4.747, 2.798], [8.808, 5.267, 5.808], [5.79, 9.82, 8.639], [6.963, 12.761, 2.725], [1.653, 1.335, 0.025], [2.314, 12.587, 8.011], [5.205, 13.482, 10.519], [8.951, 8.113, 3.713], [5.261, 14.056, 6.677], [4.022, 13.127, 13.918], [13.281, 8.585, 13.498], [4.568, 10.875, 5.186]], "Te": [[2.549, 10.46, 11.179], [7.2, 2.694, 8.239], [14.516, 8.318, 6.586], [8.28, 13.281, 13.307], [11.317, 11.76, 11.265], [1.018, 1.169, 6.005], [9.566, 2.445, 0.503], [7.817, 4.407, 12.497], [4.603, 3.44, 7.501], [10.45, 0.398, 2.246], [2.145, 7.757, 3.424], [14.28, 11.205, 10.931], [4.05, 6.525, 11.028], [8.352, 13.262, 9.468], [12.103, 0.902, 12.883], [11.695, 10.629, 7.919], [6.968, 2.152, 4.074], [7.59, 8.695, 11.862], [3.31, 9.176, 14.11], [5.839, 1.404, 0.085], [11.84, 5.381, 8.14], [4.458, 8.479, 1.991], [7.552, 6.158, 8.723], [7.102, 9.659, 0.544], [11.89, 12.878, 4.636], [3.123, 2.073, 3.505], [12.906, 8.283, 2.763], [14.591, 12.209, 0.138], [11.349, 2.176, 5.887], [2.348, 8.837, 7.683], [10.057, 6.97, 0.004], [0.716, 5.51, 0.532], [6.758, 5.44, 1.957], [10.784, 11.233, 1.369], [12.269, 4.644, 12.384], [3.706, 4.859, 0.094], [14.409, 11.804, 4.634], [14.39, 5.1, 4.844]]}}, "structure_relaxed_by_dft": {"cubic_cell_side_angstrom": 14.639, "positions_angstrom": {"Ge": [[3.304, 12.971, 11.742], [12.172, 6.078, 4.13], [7.352, 2.941, 1.491], [8.947, 5.665, 3.407], [3.628, 4.337, 12.185], [3.992, 14.405, 8.667], [10.926, 12.276, 13.533], [12.855, 6.957, 11.577], [12.021, 14.588, 7.09], [3.705, 2.436, 0.94], [5.929, 9.741, 6.543], [1.427, 3.409, 9.602], [14.245, 3.245, 0.274], [12.021, 0.397, 11.101], [13.735, 2.613, 4.988], [1.134, 0.838, 2.387], [14.229, 6.324, 8.252], [7.767, 9.167, 9.338], [10.634, 12.793, 8.214], [0.692, 13.385, 9.518], [10.191, 4.741, 10.541], [14.165, 0.482, 8.166], [2.516, 11.524, 0.24], [8.11, 0.063, 3.608], [3.573, 2.168, 9.315], [10.429, 8.661, 1.841], [10.734, 9.089, 12.851], [3.187, 8.936, 5.483], [7.813, 1.872, 11.15], [5.738, 10.492, 13.221], [7.379, 0.084, 7.453], [9.494, 9.1, 7.328], [8.08, 11.963, 1.096], [10.741, 6.846, 6.183], [6.776, 6.358, 11.043], [0.816, 12.966, 2.445], [12.649, 6.36, 0.388]], "Se": [[1.641, 5.097, 7.939], [10.154, 1.98, 10.2], [0.128, 7.42, 10.295], [10.826, 7.766, 10.683], [4.631, 2.295, 11.465], [13.936, 2.299, 9.694], [1.277, 4.149, 11.884], [1.657, 0.004, 11.308], [2.947, 11.905, 2.539], [5.133, 7.587, 5.838], [8.049, 10.462, 5.885], [8.926, 14.078, 5.763], [13.624, 1.894, 2.592], [10.981, 4.639, 2.578], [8.939, 5.201, 5.749], [5.523, 9.953, 8.861], [6.725, 12.957, 2.771], [1.629, 1.505, 0.055], [2.423, 12.754, 7.989], [5.272, 13.559, 10.52], [9.047, 8.062, 3.665], [5.229, 14.307, 6.622], [4.057, 13.144, 13.985], [13.265, 8.396, 13.44], [4.346, 11.037, 5.35]], "Te": [[2.546, 10.541, 11.23], [7.495, 2.652, 8.405], [14.182, 8.186, 6.413], [8.261, 12.906, 13.318], [11.501, 12.275, 10.655], [1.046, 1.289, 6.195], [9.543, 2.183, 0.215], [7.9, 4.387, 12.406], [4.974, 3.595, 7.648], [10.266, 0.306, 2.162], [1.926, 7.86, 3.491], [14.388, 11.263, 10.748], [4.196, 6.53, 10.958], [8.222, 13.021, 9.215], [12.045, 0.181, 13.74], [11.609, 10.719, 7.021], [7.02, 2.349, 4.005], [7.554, 8.723, 12.028], [3.333, 9.07, 14.254], [5.897, 1.354, 0.068], [11.972, 5.112, 7.994], [4.355, 8.626, 2.176], [7.753, 6.502, 8.671], [6.965, 9.674, 0.827], [12.428, 13.764, 4.661], [3.234, 1.967, 3.476], [12.934, 8.142, 2.536], [0.061, 12.348, 14.622], [11.298, 2.132, 5.869], [1.669, 9.399, 7.572], [9.735, 7.181, 14.473], [0.653, 5.557, 0.757], [6.82, 5.469, 1.837], [10.536, 11.351, 1.853], [12.307, 4.532, 12.308], [4.039, 4.887, 0.065], [14.273, 11.718, 4.396], [14.517, 5.03, 4.706]]}}, "structure_as_vasp_had_left_it": {"cubic_cell_side_angstrom": 14.648, "positions_angstrom": {"Ge": [[3.297, 13.006, 11.726], [12.079, 6.124, 4.245], [7.36, 2.87, 1.589], [8.831, 5.585, 3.526], [3.567, 4.273, 12.159], [4.029, 14.311, 8.671], [11.181, 13.107, 13.665], [12.866, 7.018, 11.67], [11.781, 14.489, 6.835], [3.765, 2.493, 0.958], [6.06, 9.735, 6.394], [1.306, 3.243, 9.674], [14.34, 3.251, 0.189], [11.835, 0.673, 10.46], [13.749, 2.562, 4.902], [1.216, 0.928, 2.392], [14.213, 6.354, 8.359], [7.784, 8.977, 9.234], [10.994, 13.017, 8.892], [0.605, 13.394, 9.506], [10.158, 5.159, 10.568], [14.05, 0.287, 7.891], [2.443, 11.613, 0.213], [8.292, 14.608, 3.605], [3.49, 2.036, 9.328], [10.264, 8.475, 1.88], [10.605, 9.046, 13.072], [3.307, 8.864, 5.361], [7.951, 1.926, 11.044], [5.577, 10.584, 13.101], [7.514, 0.064, 7.566], [9.574, 9.27, 7.376], [8.277, 11.956, 0.956], [10.57, 6.899, 6.264], [6.73, 6.328, 11.173], [0.821, 13.086, 2.449], [12.654, 6.33, 0.443]], "Se": [[1.539, 4.973, 8.064], [10.107, 2.344, 9.831], [0.111, 7.524, 10.358], [10.796, 7.821, 10.805], [4.61, 2.247, 11.451], [13.716, 2.275, 9.277], [1.177, 4.066, 11.923], [1.62, 0.015, 11.281], [2.92, 11.926, 2.513], [5.307, 7.568, 5.705], [8.201, 10.536, 5.841], [8.998, 13.978, 5.824], [13.66, 1.888, 2.509], [10.911, 4.615, 2.754], [8.846, 5.176, 5.884], [5.659, 9.969, 8.713], [6.969, 12.821, 2.76], [1.726, 1.528, 0.042], [2.392, 12.723, 8.006], [5.297, 13.52, 10.539], [8.899, 7.98, 3.746], [5.388, 14.142, 6.706], [4.038, 13.188, 13.982], [13.208, 8.419, 13.567], [4.441, 10.999, 5.225]], "Te": [[2.648, 10.571, 11.185], [7.374, 2.704, 8.314], [14.267, 8.137, 6.445], [8.449, 13.216, 13.338], [11.454, 11.761, 11.329], [1.043, 1.176, 6.023], [9.612, 2.301, 0.368], [7.866, 4.365, 12.48], [4.799, 3.457, 7.545], [10.507, 0.377, 2.243], [2.034, 7.732, 3.389], [14.355, 11.302, 10.911], [4.151, 6.49, 10.945], [8.413, 13.149, 9.461], [12.2, 0.904, 13.016], [11.708, 10.664, 7.792], [7.156, 2.216, 4.084], [7.527, 8.818, 11.935], [3.267, 9.167, 14.127], [5.915, 1.298, 0.128], [11.865, 5.254, 8.107], [4.384, 8.658, 2.03], [7.672, 6.333, 8.767], [6.959, 9.757, 0.63], [11.933, 12.943, 4.64], [3.231, 2.202, 3.507], [12.814, 8.133, 2.606], [14.617, 12.455, 0.025], [11.383, 2.233, 5.843], [1.823, 9.314, 7.495], [9.663, 6.947, 14.535], [0.674, 5.595, 0.752], [6.727, 5.376, 1.932], [10.657, 11.037, 1.614], [12.343, 4.565, 12.271], [4.058, 4.907, 14.646], [14.423, 11.864, 4.487], [14.411, 5.039, 4.842]]}}, "notes_on_the_results": {"why_null": "Values of youngs_modulus_gpa, bulk_modulus_gpa and shear_modulus_gpa that aren't known to be sound are left out."}, "run_times": ["melt and quench on a learned NEP in LAMMPS, and an anneal on PET-MAD-S 1.6, 6 runs (100 atoms): 743 to 975 s each on 4 vCPUs (AMD EPYC, Intel Xeon).", "r²SCAN+rVV10 relaxation in our DFT code, 6 runs (100 atoms): 68 to 236 s each on 8 vCPUs (AMD EPYC).", "r²SCAN optical spectrum and HSE06 levels in our DFT code, 6 runs (100 atoms): 117 to 286 s each on 16 vCPUs (AMD EPYC, Intel Xeon)."]}